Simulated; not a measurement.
{"formula": "C16H20Fe4MoN4O20", "space_group": "I-42m", "property": "Bader charges", "method": {"name": "r²SCAN+rVV10, with Bader's analysis of the density", "program": "our DFT code", "known_error": "In our tests on over 100 crystals, our DFT code's and VASP's mean charges of an element differed by 0.01 e in the median, and by about 0.3 e at most, in perchlorates, where our DFT code's match a calculation with all the electrons."}, "notes": ["Sites are numbered by element in the order of the structure's list, and are given only where an element's atoms differ by 0.05 e or more.", "A Bader charge is not an oxidation state: in a salt it's usually smaller, and in an alloy it also counts how the atoms share the space.", "Our own script averages the atoms' charges, and gives any maximum of the density on a bond between two like atoms of a non-metal or metalloid to those atoms.", "The remaining notes are on the crystal's structure and ground state.", "Without a U, the gap in r²SCAN+rVV10 of a compound with moments on an open d shell can be several times too narrow.", "r²SCAN+rVV10 can choose the wrong magnetic order, or give one to a crystal that really has none."], "caution": "The crystal's structure or ground state is in some doubt; see the notes after the results.", "values": {"mean_charges_e": {"N": -1.16, "H": 0.17, "Fe": 1.75, "Mo": 2.69, "C": 1.0, "O": -1.23}, "charges_of_unlike_sites_e": {"H1": 0.46, "H2": 0.1, "H3": 0.09, "C1": 1.7, "C2": 0.31, "O1": -1.06, "O2": -1.26, "O3": -1.28}, "mean_basin_volumes_Å3": {"N": 10.4, "H": 5.2, "Fe": 8.6, "Mo": 11.7, "C": 6.7, "O": 15.8}}, "structure": {"cell": {"a": 9.733, "c": 13.739}, "sites": [["N", "8i", 0.2513, 0.2513, 0.3395], ["H", "8i", 0.1761, 0.1761, 0.8267], ["H", "16j", 0.0765, 0.3584, 0.8903], ["H", "16j", 0.1211, 0.2783, 0.4631], ["Fe", "8i", 0.1945, 0.1945, 0.1866], ["Mo", "2a", 0, 0, 0], ["C", "16j", 0.0001, 0.2808, 0.6671], ["C", "16j", 0.1314, 0.3117, 0.3876], ["O", "8i", 0.1057, 0.1057, 0.074], ["O", "16j", 0.0075, 0.221, 0.2518], ["O", "16j", 0.1113, 0.3195, 0.6288]], "relaxed_in": "r²SCAN+rVV10", "starting_structure": "a measured one from the Crystallography Open Database"}, "ground_state": {"method": "r²SCAN+rVV10", "program": "our DFT code", "energy_above_hull_meV_per_atom": 147, "magnetic_order": "antiferromagnetic"}, "notes_on_the_results": {"notes": ["The basins leave out 5% of the cell, where the density is under 0.001 electrons per bohr³.", "The remaining notes are on the crystal's structure and ground state.", "In its magnetic order, a distortion strains the crystal by up to 0.3% and shifts atoms by up to 0.09 Å, which is averaged out in the structure that is given."]}, "run_times": {"this_property": ["Our DFT code, r²SCAN+rVV10 single point with Bader charges (65 atoms, 72 k-points, spin-polarised): 3.4 min on 16 vCPUs (AMD EPYC)."]}}